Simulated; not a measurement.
{"formula": "KBaNpO4", "space_group": "I4mm", "property": "altermagnetism and spin splitting", "method": {"name": "r²SCAN+U (U = 1 eV on Np)", "program": "dft", "known_error": "Its classing of a given order agreed with a second analysis for all 137 antiferromagnets in our tests, so it is as sure as the calculated order and structure."}, "notes": ["These values belong to the calculated collinear order, which may well not be the real one, and another order would have others.", "In the calculated order, spins are opposed in all of the Np–Np pairs at 4.42 Å and in none at 6.25 Å. The real crystal's pattern can be another.", "The values leave out spin–orbit coupling.", "The remaining notes are on the crystal's structure and ground state.", "The moments on neptunium are the spins alone, without the orbital moment, which opposes the spin and is usually as large or larger. The real moments on neptunium, and their order, may be quite different, or they may vanish.", "With spin–orbit coupling a gap in r²SCAN+U is usually too narrow, so it needn't be nearer the real one than the gap without.", "r²SCAN+U can choose the wrong magnetic order, or give one to a crystal that really has none."], "caution": "The crystal's structure or ground state is in some doubt; see the notes after the results.", "structure": {"cell": {"a": 4.419, "c": 13.093}, "sites": [["K", "2a", 0, 0, 0], ["Ba", "2a", 0, 0, 0.2909], ["Np", "2a", 0, 0, 0.6425], ["O", "2a", 0, 0, 0.4895], ["O", "2a", 0, 0, 0.7974], ["O", "4b", 0, 0.5, 0.1537]], "relaxed_in": "r²SCAN+U (U = 1 eV on Np)", "starting_structure": "a calculated one from the Alexandria database"}, "values": {"is_altermagnet": false, "largest_spin_moment_within_a_sphere_μB": 1.74}, "ground_state": {"method": "r²SCAN+U", "program": "dft", "energy_above_hull_meV_per_atom": 0, "magnetic_order": "antiferromagnetic"}, "notes_on_the_results": {"notes": ["It isn't an altermagnet, since a translation takes one spin's atoms to the other's, which makes the two spins' bands the same at every k-point. None of the orders that were searched is one.", "The remaining notes are on the crystal's structure and ground state.", "An order of the f orbitals strains the crystal by up to 0.3% and shifts atoms by up to 0.05 Å, which is averaged out in the structure that is given."]}}